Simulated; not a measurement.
{"material": "amorphous Co₄₀Fe₂₉B₂₆Ta₅", "nominal_atomic_percent": {"B": 26.0, "Co": 40.0, "Fe": 29.0, "Ta": 5.0}, "how_its_cells_were_made": "The learned potential PET-OMat-S 1.0 cooled 4 melts of about 100 atoms (starting temperature 2500 to 2900 K) at 70 to 80 K/ps, with its pressure corrected to DFT's, to 45% of their starting temperature, and then to 300 K in a few ps. VASP, in r²SCAN at one k-point, with collinear spin from a ferromagnetic start, then relaxed each glass's atoms and volume at 0 K. So fast a quench leaves more disorder than a real glass has, and the composition may really crystallise or unmix.", "cell": "Number 2 of 3. One cell's values scatter about the glass's.", "atoms_in_the_cell": {"B": 26, "Co": 39, "Fe": 29, "Ta": 5}, "structure": {"method": "A learned potential's quench, relaxed in r²SCAN by VASP.", "cubic_cell_side_angstrom": 9.984, "positions_angstrom": {"B": [[8.98, 7.62, 6.33], [0.5, 4.83, 1.5], [4.73, 4.74, 5.26], [4.47, 2.78, 8.96], [0.16, 0.73, 1.48], [9.3, 2.75, 4.21], [2.23, 8.79, 1.65], [6.42, 4.97, 4.96], [0.67, 6.9, 3.51], [9.71, 1.67, 0.1], [8.79, 7.83, 0.39], [5.32, 9.64, 9.52], [4.69, 8.08, 0.25], [2.75, 2.43, 2.73], [7.29, 5.17, 1.8], [5.6, 7.6, 3.29], [9.51, 6.4, 7.44], [4.61, 6.91, 7.07], [6.01, 0.86, 3.84], [3.99, 9.93, 6.3], [1.56, 4.52, 5.18], [7.39, 3.81, 5.94], [1.54, 0.45, 4.7], [3.93, 7.46, 4.12], [3.53, 9.67, 2.59], [6.85, 0.17, 0.39]], "Co": [[7.85, 2.17, 9.6], [9.44, 0.6, 8.07], [9.15, 2.39, 2.29], [8.21, 9.58, 6.25], [3.6, 9.91, 0.56], [6.81, 8.3, 9.67], [0.74, 6.41, 5.59], [5.81, 5.01, 6.98], [3.69, 8.65, 8.23], [8.16, 5.83, 5.74], [1.87, 2.98, 6.43], [7.82, 4.11, 3.75], [1.75, 4.57, 9.92], [6.58, 3.1, 2.01], [3.77, 5.66, 0.78], [8.75, 9.84, 0.27], [9.1, 6.33, 1.9], [1.22, 2.56, 4.02], [3.29, 1.29, 4.77], [3.32, 3.63, 4.47], [9.63, 3.89, 5.79], [5.4, 6.77, 5.23], [0.17, 4.9, 3.57], [7.74, 6.16, 9.83], [5.53, 1.61, 0.27], [3.67, 4.59, 8.55], [1.87, 0.66, 2.54], [1.25, 2.56, 1.08], [1.91, 8.49, 3.81], [2.57, 7.57, 9.98], [8.09, 2.1, 6.89], [6.98, 0.31, 8.29], [7.72, 1.63, 4.61], [1.66, 6.49, 1.86], [5.95, 6.8, 1.37], [9.06, 8.25, 8.37], [3.73, 3.14, 0.91], [3.83, 7.7, 2.19], [2.55, 2.24, 8.92]], "Fe": [[7.78, 8.44, 2.11], [5.66, 8.76, 6.93], [5.67, 2.9, 4.58], [6.95, 8.98, 4.37], [4.59, 9.31, 4.34], [0.25, 8.51, 1.8], [2.62, 6.04, 4.1], [5.12, 6.57, 8.94], [3.12, 7.99, 5.98], [7.34, 0.93, 2.22], [7.17, 7.04, 7.5], [6.19, 2.76, 7.83], [3.2, 5.47, 6.41], [5.85, 0.96, 6.01], [0.08, 1.46, 5.91], [5.59, 9.37, 1.98], [8.8, 4.08, 0.7], [2.34, 4.35, 2.41], [1.53, 7.42, 7.76], [4.58, 1.61, 2.59], [0.25, 6.43, 9.65], [4.11, 2.92, 6.75], [0.61, 8.99, 6.04], [1.12, 4.96, 7.64], [4.45, 0.89, 8.12], [7.29, 6.44, 3.54], [0.33, 2.73, 8.38], [2.14, 0.61, 7.05], [9.09, 7.75, 4.28]], "Ta": [[8.33, 4.47, 8.07], [5.08, 5.0, 2.91], [1.35, 9.85, 9.53], [9.48, 0.16, 3.67], [5.97, 4.34, 9.98]]}}, "density": {"method": "The volume that VASP's r²SCAN gave after the learned potential's quench.", "known_error": "Against 31 measured amorphous metals it was 3% high on average, and its root-mean-square error in a change was 9%.", "g_per_cm3": 8.52}}